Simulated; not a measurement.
{"formula": "Cs3NaAu2As2", "space_group": "Pm", "property": "spin–orbit splittings at the band edges", "method": {"name": "r²SCAN with spin–orbit coupling", "program": "dft", "known_error": "In our tests on 11 semiconductors with no atom heavier than tellurium, r²SCAN's split-off energies were typically 5% under the measured ones (in Carrier and Wei, arXiv:cond-mat/0403409), while its gaps are usually too narrow, and its spin splittings have had only one test against measurement (Sakano et al., arXiv:1205.3005)."}, "notes": ["The bands, and so the gap, were made self-consistent with spin–orbit coupling, with no atom moved.", "Coordinates of k are in the reciprocal axes of the conventional cell."], "caution": "The crystal's structure or ground state is in some doubt; see the notes after the results.", "values": {"r²SCAN_gap_without_the_coupling_eV": 1.04, "r²SCAN_gap_with_the_coupling_eV": 0.96, "valence_top_at": "near k = (0, 0.15, 0)", "conduction_bottom_at": "near k = (0, 0.02, 0)", "valence_spin_splitting_meV": 54, "conduction_spin_splitting_meV": 16, "conduction_spin_splitting_coefficient_α_eV_Å": 0.39}, "structure": {"cell": {"a": 6.683, "b": 6.296, "c": 6.574, "beta": 105.82}, "sites": [["Cs", "1a", 0, 0, 0], ["Cs", "1a", 0.3321, 0, 0.6408], ["Cs", "1b", 0.6546, 0.5, 0.9243], ["Na", "1b", 0.3821, 0.5, 0.3286], ["Au", "2c", 0.8077, 0.2426, 0.4486], ["As", "1a", 0.5489, 0, 0.2119], ["As", "1b", 0.0791, 0.5, 0.6318]], "relaxed_in": "r²SCAN+rVV10", "starting_structure": "a calculated one from the Open Quantum Materials Database"}, "ground_state": {"method": "r²SCAN+rVV10", "program": "dft", "energy_above_hull_meV_per_atom": 51, "magnetic_order": "none"}, "notes_on_the_results": {"notes": ["Without the coupling, neither edge is a threefold level that lies clear of the other bands, so no split-off energy is given.", "Spins at the valence edge: the band's two branches lie 54 meV apart. The edge lies 0.146 Å⁻¹ from Γ, where time reversal makes them meet, and 97 meV higher than the band there. That is more than the splitting, so the edge has been moved by something else, and no linear coefficient describes it. Close to Γ the band's branches part by 2αk, with α of 0.43 eV Å along [0 1 0], 0.27 roughly along [2 0 1], and next to nothing at right angles to both, which doesn't count as the edge's.", "Spins at the conduction edge: the band's two branches lie 16 meV apart. The edge lies 0.021 Å⁻¹ from Γ, where time reversal makes them meet, and 2.7 meV lower than the band there. Near Γ they part by 2αk, with a linear coefficient α of 0.39 eV Å along [0 1 0], 0.12 along [2 0 1], and next to nothing at right angles to both. The spins keep mostly to one axis, roughly along [3 0 −2]. Their component along it makes up 92% of their squared length, with each direction of k weighted by its splitting squared. Rashba's pattern makes up 36% of the spins' squared length, with the same weights.", "The remaining notes are on the crystal's structure and ground state.", "At its size, the gap in r²SCAN+rVV10 is typically 20 to 40% too narrow, by our tests, and can be under half the real one."]}, "run_times": {"this_property": ["r²SCAN single point, 2 runs (8 atoms): 10 s (36 k-points) and 38 s (144 k-points) on 4 vCPUs (Intel Xeon).", "r²SCAN single point with band energies, 3 runs (8 atoms, 36 k-points): from 13 s (bands at 15 k-points) to 33 s (bands at 86 k-points) on 4 vCPUs (Intel Xeon), summing to 67 s.", "r²SCAN+SOC single point with band energies (8 atoms, 36 k-points, with a search for the band edges over many further k-points): 66 s on 16 vCPUs (Intel Xeon).", "Together these used 25 vCPU-minutes."]}}